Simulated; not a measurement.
{"formula": "Cd2P6O17", "space_group": "P2_1/c", "property": "point defect", "of": {"defect": "C on O's site", "site": ["O", "2a", 0, 0, 0]}, "method": {"name": "r²SCAN supercell at one k-point, searched from several starting structures in PBEsol, relaxed in VASP, given its energies by single points in our DFT code, corrected for its size, and set against HSE06's band edges", "program": "VASP 6.6.1 for the supercells' structures, with our DFT code for their energies, our DFT code for the band edges and the permittivity, and pydefect 0.10.1 for the correction", "known_error": "Twenty-four acceptors' levels were 0.26 eV from measured ones on average, and mostly too deep; formation energies were 0.5 eV off for Schottky and Frenkel pairs, nearly all in halides, and a like calculation of neutral oxygen vacancies was 0.8 eV off. All those tests but the oxygen vacancies' had VASP's energies for the supercells, and not our DFT code's. The cells weren't relaxed again in our DFT code, which would usually change the energies only slightly. A capture's relaxation and emission peak are more sensitive to that."}, "notes": ["Each charge's spin was chosen at a k-point that splits degenerate levels, and in PBEsol unless another came close there, so a higher one may be the true one. Only the nearest neighbours are listed, so longer bonds may be left out. HSE06 often makes so wide a gap too narrow, by a few tenths of an eV or, in the widest, by over 2 eV, so levels may lie further from one edge or both than is given, and one just inside the true gap may be missed. The edges' error also passes into the formation energies of charged states, and of those with a shallow or localised carrier.", "The remaining notes are on the crystal's structure and ground state.", "The gap in r²SCAN is typically 20 to 30% too narrow, by our tests."], "caution": "Some of these results are doubtful; see the notes after them.", "structure": {"cell": {"a": 5.518, "b": 18.145, "c": 7.64, "beta": 111.66}, "sites": [["Cd", "4e", 0.4042, 0.0722, 0.6421], ["P", "4e", 0.0064, 0.0299, 0.1948], ["P", "4e", 0.2123, 0.6773, 0.0269], ["P", "4e", 0.2354, 0.6689, 0.4216], ["O", "2a", 0, 0, 0], ["O", "4e", 0.0115, 0.1178, 0.1578], ["O", "4e", 0.0136, 0.1275, 0.5345], ["O", "4e", 0.1019, 0.7402, 0.4605], ["O", "4e", 0.2392, 0.5117, 0.279], ["O", "4e", 0.2654, 0.0113, 0.3423], ["O", "4e", 0.3228, 0.6875, 0.2538], ["O", "4e", 0.442, 0.6651, 0.9751], ["O", "4e", 0.4503, 0.6396, 0.5841]], "relaxed_in": "r²SCAN", "starting_structure": "a measured one from the Crystallography Open Database"}, "values": {"host_band_gap_eV": 6.45, "stable_charges": [2, 1, 0, -1, -2], "transition_levels": [{"charges": "+2/+1", "above_valence_band_eV": 1.47, "below_conduction_band_eV": 4.98}, {"charges": "+1/0", "above_valence_band_eV": 2.08, "below_conduction_band_eV": 4.36}, {"charges": "0/-1", "above_valence_band_eV": 3.51, "below_conduction_band_eV": 2.94}, {"charges": "-1/-2", "above_valence_band_eV": 4.94, "below_conduction_band_eV": 1.51}], "formation_energy_with_fermi_level_at_valence_band_top_eV": {"+2": null, "+1": 1.86, "0": 3.95, "-1": 7.46, "-2": 12.39}, "formation_energy_with_fermi_level_in_mid_gap_eV": 3.95, "growth_for_these_energies": {"favours_the_defect": "most", "chemical_potentials_from_elements_at_0_K_eV": {"C": 0.0, "O": -2.99}, "in_equilibrium_with": ["elemental C", "elemental P", "solid CdP₂O₆ from the Materials Project", "solid CdP₄O₁₁ from the Materials Project"]}, "unpaired_electrons": {"+2": null, "+1": 1, "0": 2, "-1": 1, "-2": 0}}, "ground_state": {"method": "r²SCAN", "program": "our DFT code", "energy_above_hull_meV_per_atom": 2, "magnetic_order": "none"}, "notes_on_the_results": {"notes": ["By its imaginary polar vibration the perfect crystal would distort at 0 K, and these numbers are for the undistorted form.", "Charges from +2 to −2 were calculated, in a supercell of 150 atoms whose images lie 10.9 Å apart. There, at one mean-value k-point, away from Γ, VASP relaxed 18 defect structures with PBEsol, and then, with r²SCAN, the best at each charge that the defect held. A relaxation stops, often at its first step in the second functional, once it is predicted to gain under 4 meV more in the first or 8 meV in the second, and that gain is counted. One that runs out of steps may have up to 50 meV left. The size correction (after Kumagai and Oba) uses a static permittivity taken as 4.6 to 8.6 by axis. In our DFT code's perturbation theory with r²SCAN a polar vibration is imaginary, at 31i cm⁻¹, so the crystal has no static permittivity of its own, and that vibration is taken as real and very soft. Of three sites it is on the one that is lowest at a charge of −2, by 1.26 and 2.13 eV in PBEsol. Its other charges were started only there, and on another site its levels may differ. Of the nine sites that O has, only three were calculated.", "Aligned by the mean electrostatic potential, HSE06's valence-band top lies 0.85 eV below r²SCAN's, and its conduction-band bottom 0.38 eV above r²SCAN's, whose gap is 5.21 eV with the supercell's settings. Unless it is said below, a deep level stays put while those edges move, so its depth changes by that edge's shift.", "The formation energies and levels are from single points in our DFT code with r²SCAN, at the same k-point, on the structures that VASP relaxed: the perfect cell's and the defect's at charges of +2, +1, 0, −1 and −2. The elements' energies are our DFT code's too, as the chemical potentials are. The structures, the spins, the orbitals that decide which states count and the relaxation that follows a capture are VASP's. So are r²SCAN's own gap and band edges above, and the energy by which the perfect crystal traps a carrier, which therefore compares only roughly with the energies here.", "At a charge of −2, it has 2 P at 1.65 Å and 1 Cd at 2.30 Å, where O had 2 P at 1.57 Å, and lies 0.7 Å off the site. At a charge of −1, with one unpaired electron and 69% of the atoms' spin on one C, it has 2 P at 1.71 Å and 1 Cd at 2.40 Å, where O had 2 P at 1.57 Å, and lies 0.7 Å off the site. At a charge of 0, with two unpaired electrons and 70% of the atoms' spin on one C, it has 2 P at 1.71 Å, where O had 2 P at 1.57 Å. At a charge of +1, with one unpaired electron and 65% of the atoms' spin on one C, it has 1 O at 1.39 Å, where O had 2 P at 1.57 Å (of which 2 P are now 1.80 to 1.83 Å away), and lies 0.5 Å off the site, and 2 O atoms have moved 1.2 to 1.3 Å off their sites. At a charge of +2, it has 1 O at 1.28 Å, where O had 2 P at 1.57 Å (of which 2 P are now 1.87 to 1.91 Å away), and lies 0.5 Å off the site, and one P atom has moved 1.3 Å off its site.", "These energies put the crystal 2 meV per atom above its competing phases of other formulas, which is within the functional's error, so it is taken as level with them, which narrows the chemical potentials' range or fixes them.", "O₂ is taken as no richer than at 1000 K and 1 bar, and all else is at 0 K. With the Fermi level less than 0.25 eV below the conduction-band bottom its energy is below zero, so it would form until it had pushed the Fermi level back.", "With two or more holes, this defect may have a lower structure than the search found, since the atoms around it can then bond or move in more ways than were tried. So the values that this is likeliest to change aren't given, and the others are for the structures that were found."]}, "run_times": {"this_property": ["Our DFT code, r²SCAN single point (50 atoms, 16 k-points): 8 s on 16 vCPUs (AMD EPYC).", "Our DFT code, HSE06 single point with band energies (50 atoms, 10 k-points, bands at 3 k-points): 4.5 min on 32 vCPUs (Intel Xeon).", "Our DFT code, r²SCAN single point with band energies (50 atoms, 24 k-points, bands at 4 k-points): 15 s on 16 vCPUs (AMD EPYC).", "Our DFT code, r²SCAN DFPT Γ-point phonons, permittivity and Born charges with their ground state (50 atoms, 16 k-points, further k-points of its own for the field's response): 6.1 min on 16 vCPUs (Intel Xeon).", "pydefect, finite-size charge corrections, 18 runs: 2 to 5 s each on 4 vCPUs, summing to 48 s.", "Our DFT code, r²SCAN single point, 6 runs (150 atoms, 1 k-point): from 60 s to 3.2 min (spin-polarised, charged cell) on 4 vCPUs (Intel Xeon), summing to 13 min.", "Its runs, timed or not, include those on the perfect crystal, and any on an element, but not those behind its hull of competing phases."]}}